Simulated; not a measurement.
{"formula": "MoSi2", "space_group": "P6_222", "property": "point defect", "of": {"defect": "B on Si's site"}, "method": {"name": "HSE06 supercell at one k-point, with the atoms relaxed from where r²SCAN left them after a search in PBEsol, and corrected for its size, with r²SCAN's changes of energy in a larger supercell of 162 atoms", "program": "VASP 6.6.1, with our DFT code for the band gap and the permittivities, and pydefect 0.10.1 for the correction", "known_error": "Only two deep acceptors' levels were checked, which were 0.06 and 0.13 eV deeper than measured; those tests had no larger supercell and no relaxation in the hybrid."}, "notes": ["Charges from +1 to −1 were calculated, in a supercell of 72 atoms whose images lie 10.3 Å apart. There, at one mean-value k-point, away from Γ, VASP relaxed ten defect structures with PBEsol, and then, with r²SCAN, the best at each charge that the defect held. A relaxation stops, often at its first step in the second functional, once it is predicted to gain under 4 meV more in the first or 8 meV in the second, and that gain is counted. One that runs out of steps may have up to 50 meV left. The size correction (after Kumagai and Oba) uses a static permittivity of 47 to 55 by axis.", "Only the nearest neighbours are listed, so longer bonds may be left out.", "A shallow level's depth isn't the hybrid's own, since the model takes its mass and permittivity from the study in r²SCAN.", "The remaining notes are on the crystal's structure and ground state.", "A real form can lie above another if it is made at high pressure or temperature. DFT can also misrank two forms, as r²SCAN puts rutile above anatase, and hcp Co above bcc.", "In an intermetallic compound, boride, carbide or silicide of a transition metal, the gap in r²SCAN can be too wide as well as too narrow."], "caution": "Some of these results are doubtful; see the notes after them.", "values": {"host_band_gap_eV": 0.54, "stable_charges": [0, -1], "transition_levels": [{"charges": "0/-1", "above_valence_band_eV": 0.0, "below_conduction_band_eV": 0.54, "kind": "shallow acceptor"}]}, "structure": {"cell": {"a": 4.584, "c": 6.576}, "sites": [["Mo", "3c", 0.5, 0, 0], ["Si", "6i", 0.1639, 0.3278, 0]], "relaxed_in": "r²SCAN", "starting_structure": "a calculated one from the Materials Project"}, "ground_state": {"method": "r²SCAN", "program": "our DFT code", "energy_above_hull_meV_per_atom": 30, "magnetic_order": "none"}, "notes_on_the_results": {"notes": ["VASP then relaxed the perfect cell and two of the defect's structures in HSE06, on the same lattice. The perfect cell's atoms hardly moved. The valence-band top is the perfect cell's highest level, moved by r²SCAN's step from its k-point to the true top, and the gap of 0.5 eV is HSE06's by our DFT code.", "With r²SCAN, VASP also relaxed the states that are stable or nearly so in a larger supercell, of 162 atoms whose images lie 13.2 Å apart, and corrected them likewise. That changed their energies by −0.01 eV at −1. HSE06 wasn't run in that cell, and its energies at those charges are given the same changes.", "As the Fermi level rises through the gap, the defect's charge goes from 0 to −1. (0/−1) is shallow: no deeper state of its hole was found, and a hydrogen-like model with a calculated band mass of 0.49 free-electron masses binds it by under 0.01 eV. No positive state was found to be stable in the gap.", "Counting from the valence-band top, the study from r²SCAN's energies, in the same gap, has (0/−1) shallow, under 0.01 eV from the valence-band top by a hydrogen-like model.", "At a charge of −1, it has 5 Si at 2.42 to 2.63 Å and 5 Mo at 2.50 to 2.65 Å, where Si had 5 Si at 2.55 to 2.67 Å and 5 Mo at 2.57 to 2.67 Å.", "In HSE06 some of the charge is in a band at a charge of 0, so that state is left out.", "The defect's own relaxation in HSE06 gained 0.00 eV at −1.", "These further numbers aren't settled. A state at a charge of 0 isn't counted, since some of the charge is in a band. If it is counted, then by HSE06's own states, at 0 and −1, (0/−1) lies 0.12 eV inside the valence band. The energy of so spread a hole depends on the cell. At its one k-point, the perfect crystal's highest filled level lies 0.34 eV below the valence-band top, and the hole gains up to 0.14 eV by exchange with itself.", "The remaining notes are on the crystal's structure and ground state.", "The crystal lies 30 meV per atom above another structure of this formula, a measured one (COD 1010282) in space group I4/mmm."]}, "run_times": {"this_property": ["Our DFT code, r²SCAN single point (9 atoms, 100 k-points): 3 s on 4 vCPUs (Intel Xeon 6975P-C).", "Our DFT code, HSE06 single point with band energies (9 atoms, 144 k-points, bands at 1 k-point): 24 s on 16 vCPUs (AMD EPYC).", "Our DFT code, r²SCAN single point with band energies (9 atoms, 245 k-points, bands at 4 k-points): 6 s on 4 vCPUs (AMD EPYC).", "Our DFT code, r²SCAN DFPT Γ-point phonons, permittivity and Born charges with their ground state (9 atoms, 384 k-points, 1,152-point k-mesh for the density and further k-points of its own for the field's response): 2.8 min on 4 vCPUs (Intel Xeon Platinum 8488C).", "pydefect, finite-size charge corrections, 11 runs: 1 to 2 s each on 4 vCPUs, summing to 21 s.", "Its runs, timed or not, include those on the perfect crystal, and the semilocal search for the defect's structures."]}}